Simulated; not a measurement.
{"material": "amorphous Si₈₃B₁₇ oxynitride with 60% N", "nominal_atomic_percent": {"B": 6.87, "N": 35.74, "O": 23.83, "Si": 33.56}, "how_its_cells_were_made": "The learned potential PET-MAD-S 1.6 cooled 6 melts of about 102 atoms (starting temperature 3900 to 4300 K) at 110 to 120 K/ps, with its pressure corrected to DFT's, to 45% of their starting temperature, and then to 300 K in a few ps. VASP, in r²SCAN+rVV10 without spin, then relaxed each glass's atoms and volume at 0 K. Springs kept the hot anions from pairing. So fast a quench leaves more disorder than a real glass has, and the composition may really crystallise or unmix.", "cell": "Number 3 of 6. One cell's values scatter about the glass's.", "atoms_in_the_cell": {"B": 7, "N": 37, "O": 23, "Si": 34}, "structure": {"method": "A learned potential's quench, last relaxed in r²SCAN+rVV10 by our DFT code.", "cubic_cell_side_angstrom": 10.25, "positions_angstrom": {"B": [[1.56, 9.02, 0.84], [5.95, 8.39, 1.34], [6.04, 2.09, 6.5], [4.19, 2.71, 8.19], [9.12, 5.75, 0.31], [4.32, 5.11, 3.92], [8.62, 6.34, 2.54]], "N": [[1.58, 0.85, 4.23], [8.78, 0.18, 3.44], [9.2, 7.63, 2.79], [4.77, 6.37, 3.33], [3.0, 4.9, 4.52], [6.48, 8.64, 2.69], [9.32, 9.47, 9.72], [1.25, 9.28, 2.22], [8.69, 9.85, 7.13], [6.87, 2.55, 5.37], [5.81, 0.64, 6.71], [9.06, 4.8, 9.52], [4.27, 8.7, 8.38], [6.18, 5.85, 8.69], [5.33, 4.11, 3.6], [1.08, 7.96, 8.3], [9.74, 1.92, 5.63], [9.27, 5.38, 1.67], [6.76, 3.35, 9.55], [3.22, 10.16, 6.23], [7.67, 0.91, 0.94], [6.6, 8.18, 7.42], [3.5, 9.11, 3.67], [3.68, 1.39, 8.43], [6.62, 8.3, 0.09], [1.94, 5.48, 7.26], [4.7, 2.54, 0.86], [2.33, 7.44, 5.79], [5.24, 3.07, 7.24], [6.82, 0.28, 8.99], [1.01, 7.68, 0.61], [3.96, 4.14, 8.86], [4.64, 5.94, 6.55], [0.89, 0.86, 8.06], [9.6, 6.93, 6.42], [2.3, 9.64, 10.02], [8.5, 2.83, 3.11]], "O": [[4.6, 8.16, 1.44], [10.05, 3.01, 0.81], [1.39, 4.76, 9.87], [0.09, 9.28, 5.24], [7.05, 6.23, 5.6], [6.23, 1.43, 3.09], [1.49, 6.39, 2.9], [7.96, 4.55, 7.25], [4.16, 1.97, 4.67], [0.36, 3.38, 8.02], [0.58, 3.95, 3.3], [2.12, 2.48, 6.29], [7.84, 8.53, 5.02], [7.41, 5.98, 3.01], [3.02, 1.11, 2.12], [8.82, 1.8, 8.87], [2.04, 2.18, 0.05], [8.99, 4.52, 5.06], [2.7, 3.94, 2.01], [4.98, 8.16, 5.26], [8.93, 7.02, 10.06], [5.79, 5.14, 1.04], [3.19, 6.66, 9.43]], "Si": [[1.06, 6.97, 6.93], [3.01, 5.85, 5.94], [2.73, 8.22, 9.06], [10.16, 7.99, 9.62], [9.11, 8.59, 6.04], [5.14, 4.8, 7.69], [7.67, 9.68, 10.24], [3.13, 2.5, 1.3], [10.15, 0.54, 4.57], [8.49, 2.95, 4.89], [9.64, 3.75, 2.2], [9.55, 0.35, 8.44], [2.38, 10.22, 3.01], [1.93, 4.82, 3.16], [0.63, 7.64, 2.29], [5.82, 7.69, 8.87], [5.33, 3.82, 0.16], [5.6, 2.51, 4.11], [8.05, 8.82, 3.42], [7.37, 1.76, 9.69], [0.12, 3.75, 9.59], [7.56, 4.72, 8.81], [7.0, 9.89, 7.41], [2.8, 1.36, 5.33], [4.78, 8.1, 3.12], [5.88, 7.16, 6.2], [2.2, 0.95, 9.25], [8.46, 5.61, 6.11], [4.34, 0.06, 7.52], [0.65, 2.21, 6.95], [7.79, 1.33, 2.59], [2.55, 5.25, 8.87], [5.98, 5.37, 2.63], [3.36, 8.73, 5.32]]}}, "density": {"method": "The volume that VASP's r²SCAN+rVV10 gave after the learned potential's quench.", "known_error": "It was 4% from the measured density (root mean square) in 45 oxide glasses and dense films.", "g_per_cm3": 2.96}, "thermal_conductivity": {"method": "Calculated by the harmonic theory of Allen and Feldman, in r²SCAN+rVV10 without spin, by our plane-wave PAW DFT code. That relaxed the cell's atoms again at its volume, to 0.003 eV/Å, and found its force constants by perturbation theory, at 500 eV and Γ. They were interpolated to 4×4×4 wavevectors, with the long-ranged forces of the Born charges. A mode's diffusivity sums its couplings to the others by the heat flux, and we gave that sum's delta function a Gaussian's standard deviation of 1.9 meV, which is four spacings of the lower half of the modes. The modes have Bose–Einstein statistics, and the structure is frozen at every temperature. Anharmonicity, the long free paths of sound waves, any electrons' heat and a film's interfaces are left out.", "known_error": "It usually reads low, and it failed its check on films. For about 55 bulk oxide glasses at room temperature, it gave a median 0.8 of the measured value, and 0.65 to 1.1 for eight in ten. About a quarter of those were measured as diffusivities, which we multiplied by our own heat capacities. For 19 oxide and nitride films the median was 0.8 too, but that range was 0.5 to 1.6, and it predicted the changes between one laboratory's films no better than assuming none. In–Zn and In–Ga–Zn oxides read 0.45 to 0.75, and no oxide of Hf or Zr could be checked. Other temperatures are nearly unchecked, and the cold values can be much lower still, as Si₃N₄'s was at 100 K.", "cautions": ["Some of these results are doubtful; see the notes after them."], "at_300_k_w_per_m_k": 1.32, "along_x_y_and_z_at_300_k_w_per_m_k": [1.28, 1.42, 1.27], "by_temperature_w_per_m_k": {"100 K": 0.499, "150 K": 0.795, "200 K": 1.02, "250 K": 1.19, "300 K": 1.32, "400 K": 1.5, "500 K": 1.61, "600 K": 1.67}, "notes_on_the_results": {"cautions": ["In this cell, halving or doubling the Gaussian changes the value at 100 K by 16%."]}}, "dielectric_response": {"method": "Perturbation theory in r²SCAN+rVV10 by our DFT code, on a shifted 2×2×2 mesh, with the ions' part from the harmonic modes at Γ. One soft mode can dominate that part in a cell.", "known_error": "These weren't themselves checked against measurements. In 356 oxide cells both constants were a median 2% above those of a method in VASP, whose static constant erred by about 25% against measured oxides. That one was 1.6 to 1.8 times too high for five of nine films with much La or Zr, and only 0.4 to 0.6 of the four highest measured constants, those of Nb₂O₅, SrTa₂O₆, LaLuO₃ and a bismuth borate.", "electronic_dielectric_constant": 3.55, "static_dielectric_constant": 7.15, "mean_born_charges_e": {"B": 2.0, "N": -2.26, "O": -1.92, "Si": 3.35}}, "run_times": ["r²SCAN+rVV10 relaxation, perturbation theory with a field and Allen–Feldman sums in our DFT code (101 atoms): 311 s on 16 vCPUs (AMD EPYC)."]}